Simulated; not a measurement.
{"formula": "C10H13AgO2S2", "space_group": "P-1", "property": "refractive index and optical absorption", "method": {"name": "r²SCAN+rVV10 by independent particles, moved to HSE06's gap, without excitons, local fields, phonons or spin–orbit coupling", "program": "dft", "known_error": "In our tests on 54 crystals with direct gaps over 1.2 eV, it missed the refractive index measured below the gap by 3% on average, while Abbe numbers were about a quarter too high, and absorption near the edge was often only half the measured."}, "notes": ["Local fields would lower the index and the absorption most for light polarised perpendicular to its chains.", "The onsets share the error of HSE06's gap. In our tests on 80 compounds of Cu or Ag, HSE06 missed the measured gap by 0.35 eV on average, and was usually too narrow.", "Coordinates of k are in the reciprocal axes of the conventional cell.", "The remaining notes are on the crystal's structure and ground state.", "r²SCAN+rVV10 puts Cu's and Ag's filled d levels too high, so such a compound's gap is typically 0.6 to 1.1 eV too narrow, and can close."], "values": {"refractive_index_at_long_wavelengths": 1.78, "electronic_permittivity": 3.18, "refractive_index_at_589_nm": 1.82, "refractive_index_at_589_nm_by_polarisation": {"at 31° from b": 1.65, "at 14° from c": 1.88, "at 7° from a": 1.93}, "birefringence_at_long_wavelengths": 0.247, "birefringence_at_589_nm": 0.276, "abbe_number": 26, "onset_of_direct_absorption_at_1_per_μm_eV": 4.12, "onset_above_band_gap_eV": 0.37, "onset_of_direct_absorption_at_10_per_μm_eV": 4.64, "direct_absorption_at_589_nm_per_μm": 0, "efficiency_of_an_ideal_solar_cell_0.5_μm_thick_by_direct_absorption_percent": 0.1}, "structure": {"cell": {"a": 6.802, "b": 7.504, "c": 12.241, "alpha": 77.03, "beta": 86.63, "gamma": 74.23}, "sites": [["Ag", "2i", 0.085, 0.1521, 0.4577], ["H", "2i", 0.0948, 0.2737, 1.0113], ["H", "2i", 0.1577, 0.2046, 0.8211], ["H", "2i", 0.1513, 0.3852, 0.1768], ["H", "2i", 0.1909, 0.3939, 0.6376], ["H", "2i", 0.2418, 0.7169, 0.8988], ["H", "2i", 0.3031, 0.5149, 0.5191], ["H", "2i", 0.338, 0.1622, 0.2133], ["H", "2i", 0.4091, 0.9262, 0.6281], ["H", "2i", 0.4135, 0.3788, 0.1584], ["H", "2i", 0.451, 0.8454, 0.1894], ["H", "2i", 0.4333, 0.8075, 0.5146], ["H", "2i", 0.4559, 0.3821, 0.6401], ["H", "2i", 0.5162, 0.7781, -0.0009], ["C", "2i", 0.0257, 0.751, 0.0327], ["C", "2i", 0.0102, 0.2104, 0.861], ["C", "2i", 0.1055, 0.8639, 0.3113], ["C", "2i", 0.1431, 0.8235, 0.196], ["C", "2i", 0.2151, 0.746, 0.9821], ["C", "2i", 0.3056, 0.4718, 0.6104], ["C", "2i", 0.3046, 0.3139, 0.2099], ["C", "2i", 0.3326, 0.8191, 0.1446], ["C", "2i", 0.3686, 0.7804, 0.0383], ["C", "2i", 0.4401, 0.7884, 0.6056], ["O", "2i", 0.0665, 0.1432, 0.6448], ["O", "2i", 0.2448, 0.9038, 0.3567], ["S", "2i", 0.2391, 0.6816, 0.6678], ["S", "2i", 0.3062, 0.3529, 0.3496]], "relaxed_in": "r²SCAN+rVV10", "starting_structure": "a measured one from the Crystallography Open Database"}, "ground_state": {"method": "r²SCAN+rVV10", "program": "dft", "energy_above_hull_meV_per_atom": 154, "magnetic_order": "none"}, "notes_on_the_results": {"notes": ["Every transition is moved up by 0.98 eV, which makes the least direct gap 3.76 eV, as in HSE06. That is also its band gap.", "The transition across r²SCAN+rVV10's least direct gap, at the zone-boundary point k = (0, 0, 0.5), is weak: its Kane energy 2|p|²/m is 0.06 eV, as a mean over polarisations. The first transition at that point whose mean Kane energy is 1 eV or more lies 0.92 eV higher.", "Direct absorption that is under 1 per μm, but can still matter in a thick piece, begins at the least direct gap of 3.76 eV.", "Some polarisation reaches 1 per μm at 3.84 eV, and at 4.48 eV all of them do, a spread of 0.64 eV. The first polarisation lies at 35° from c and the last at 35° from b, 55° apart. In between, the strongest absorption falls back to 0.78 per μm, at 3.91 eV.", "Up to 11 eV, the mean ε₂, smoothed, has peaks of 3.5 at 6.0 eV and 2.4 at 8.6 eV."]}, "run_times": {"this_property": ["HSE06 single point with band energies (56 atoms, 18 k-points, bands at 7 k-points): 69 s on 32 vCPUs (AMD EPYC).", "r²SCAN+rVV10 single point with independent-particle optics, 2 runs (56 atoms, 32 k-points): 28 s (1 k-point for the optics, 80 empty bands) and 21 min (139 empty bands) on 16 vCPUs (AMD EPYC).", "Together these used 6.2 vCPU-hours."]}}